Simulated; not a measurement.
{"formula": "Cu8O7", "space_group": "I-4m2", "property": "phonon spectrum", "method": {"name": "harmonic phonons by finite displacements in r²SCAN", "program": "The DFT code for the forces and phonopy 4.13 for the dynamical matrices, with our own scripts for the force constants, their interpolation and the sums", "known_error": "In our tests on crystals that r²SCAN makes magnetic metals, the highest optical frequency at Γ, without any longitudinal shift, was typically 4% from the measured one and at worst 19% (12 crystals), but it gave a stable ferromagnet (hcp Co) a large imaginary mode in two programs. Those tests had phonopy's usual interpolation, and not this one, which hasn't been tested against measurement. It's least sure for the softest sound waves, which it can make too stiff or too soft, and so for the displacements, above all in layers, chains or molecules."}, "notes": ["The force constants are from frozen waves at 6 distinct wavevectors, on a superlattice that is at least 11 Å across.", "The k-mesh stands for a supercell 38 Å across, and not the 48 or more that we aim at in a metal, to keep within our limits on one calculation's memory and time. The softest waves were calculated again with more k-points.", "Its magnetic state has less symmetry than its space group, as has any distortion that comes with it, which can split modes, and where it makes two kinds of one named point, the softer is listed.", "The electrons are smeared by 0.15 eV, which weakens any anomaly that comes from the Fermi surface.", "The sums over the modes are given whether or not the crystal survives to each temperature, and leave out anharmonicity, thermal expansion, the electrons' part and the spins' part.", "The forces are those of its calculated ferrimagnetic order at 0 K.", "The k-points can move a metal's low modes far: in our tests a denser mesh raised one by half in one metal, and made a large imaginary one real in another.", "The spectrum is that of this magnetic state, and weak moments that the real metal lacks could hide an instability.", "An instability that the Fermi surface causes between the calculated wavevectors could be missed, as could a weak one to a uniform strain.", "The Debye temperature is that of a Debye spectrum with the same mean frequency, and can lie far from the usual one, which rests on the sound waves.", "Wavevectors q are in the reciprocal axes of the conventional cell.", "The remaining notes are on the crystal's structure and ground state.", "r²SCAN binds monovalent Cu in oxides too weakly against divalent Cu and the metal, by about 0.1 eV for each Cu atom in our test against measurement. So it makes Cu₂O unstable against CuO and Cu, though the real one is stable.", "Without a U, r²SCAN can turn an insulating oxide or halide with moments into a metal.", "r²SCAN can give a metal moments that are too large, or that the real one lacks, and can choose the wrong order."], "caution": "Some of these results are doubtful; see the notes after them.", "structure": {"cell": {"a": 5.758, "c": 10.097}, "sites": [["Cu", "8i", 0.2537, 0, 0.134], ["Cu", "8i", 0.2534, 0, 0.6211], ["O", "2a", 0, 0, 0], ["O", "2b", 0, 0, 0.5], ["O", "2c", 0, 0.5, 0.25], ["O", "4e", 0, 0, 0.2527], ["O", "4f", 0, 0.5, 0.5145]], "relaxed_in": "r²SCAN", "starting_structure": "a calculated one from the Alexandria database"}, "values": {"has_imaginary_modes": false, "highest_frequency_cm-1": 676, "optical_frequencies_at_gamma_cm-1": [55, 57, 115, 116, 117, 119, 132, 133, 136, 146, 156, 156, 172, 175, 207, 209, 218, 226, 313, 317, 319, 323, 326, 331, 350, 388, 441, 445, 456, 459, 477, 482, 490, 523, 523, 531, 571, 573, 589, 599, 609, 676], "frequencies_at_zone_boundary_cm-1": {"q = (0, 0, 1)": [32, 33, 53, 54, 92, 97, 98, 117, 131, 132, 135, 136, 139, 145, 149, 172, 189, 189, 202, 225, 237, 259, 296, 306, 321, 321, 373, 385, 423, 436, 451, 456, 458, 490, 496, 511, 513, 517, 547, 560, 564, 566, 577, 620, 674], "q = (1/2, 0, 1/2)": [34, 38, 74, 98, 106, 106, 115, 121, 125, 129, 141, 146, 148, 155, 166, 166, 191, 201, 206, 212, 221, 277, 279, 319, 321, 340, 348, 399, 409, 440, 449, 449, 459, 482, 486, 501, 518, 518, 533, 546, 566, 573, 604, 622, 669], "q = (1/2, 1/2, 0)": [74, 77, 90, 109, 113, 114, 117, 120, 122, 130, 132, 137, 146, 148, 169, 185, 200, 208, 229, 233, 247, 248, 250, 261, 339, 343, 394, 415, 419, 428, 443, 463, 468, 475, 490, 497, 515, 524, 533, 538, 556, 567, 601, 603, 674]}, "dispersion_cm-1": {"(ζ, 0, 0)": {"ζ = 0": [0, 0, 0, 55, 57, 115, 116, 117, 119, 132, 133, 136, 145, 156, 156, 172, 175, 207, 209, 218, 226, 313, 317, 319, 323, 326, 331, 350, 388, 441, 445, 456, 459, 477, 482, 491, 523, 523, 531, 571, 573, 589, 599, 609, 676], "ζ = 1/2*": [29, 49, 59, 101, 106, 109, 118, 118, 124, 128, 132, 136, 151, 152, 164, 174, 191, 200, 210, 214, 230, 271, 278, 319, 319, 340, 349, 399, 409, 447, 448, 449, 465, 481, 489, 497, 514, 515, 539, 550, 564, 574, 593, 614, 675], "ζ = 1": [32, 33, 53, 54, 92, 97, 98, 117, 131, 132, 135, 136, 139, 145, 149, 172, 189, 189, 202, 225, 237, 259, 296, 306, 321, 321, 373, 385, 423, 436, 451, 456, 458, 490, 496, 511, 513, 517, 547, 560, 564, 566, 577, 620, 674]}, "(ζ, ζ, 0)": {"ζ = 0": [0, 0, 0, 55, 57, 115, 116, 117, 119, 132, 133, 136, 145, 156, 156, 172, 175, 207, 209, 218, 226, 313, 317, 319, 323, 326, 331, 350, 388, 441, 445, 456, 459, 477, 482, 491, 523, 523, 531, 571, 573, 589, 599, 609, 676], "ζ = 1/4*": [32, 65, 83, 95, 97, 106, 116, 118, 119, 127, 131, 134, 150, 157, 160, 169, 187, 205, 213, 215, 218, 288, 297, 317, 329, 333, 359, 367, 392, 450, 453, 460, 467, 476, 484, 489, 516, 522, 532, 557, 563, 580, 601, 606, 675], "ζ = 1/2": [74, 77, 90, 109, 113, 114, 117, 120, 122, 130, 132, 137, 146, 148, 169, 185, 200, 208, 229, 233, 247, 248, 250, 261, 339, 343, 394, 415, 419, 428, 443, 463, 468, 475, 490, 497, 515, 524, 533, 538, 556, 567, 601, 603, 674]}, "(0, 0, ζ)": {"ζ = 0": [0, 0, 0, 55, 57, 115, 116, 117, 119, 132, 133, 136, 145, 156, 156, 172, 175, 207, 209, 218, 226, 313, 317, 319, 323, 326, 331, 350, 388, 441, 445, 456, 459, 477, 482, 491, 523, 523, 531, 571, 573, 589, 599, 609, 676], "ζ = 1/2*": [19, 22, 53, 54, 96, 115, 116, 117, 123, 126, 128, 133, 146, 150, 156, 161, 162, 199, 200, 220, 235, 295, 310, 319, 320, 328, 345, 356, 413, 447, 452, 453, 461, 477, 485, 495, 519, 519, 529, 566, 569, 574, 606, 623, 667], "ζ = 1": [32, 33, 53, 54, 92, 97, 98, 117, 131, 132, 135, 136, 139, 145, 149, 172, 189, 189, 202, 225, 237, 259, 296, 306, 321, 321, 373, 385, 423, 436, 451, 456, 458, 490, 496, 511, 513, 517, 547, 560, 564, 566, 577, 620, 674]}}, "density_of_states": {"bin_width_cm-1": 40, "percent_of_modes": [1, 5, 12, 14, 7, 7, 3, 4, 6, 3, 3, 10, 8, 7, 5, 4, 2]}, "mean_frequency_cm-1": 312, "mean_frequency_by_element_cm-1": {"Cu": 194, "O": 446}, "debye_temperature_of_the_mean_frequency_K": 598, "widest_gap_cm-1": 44, "branch_groups": [{"branches": 44, "range_cm-1": [0, 623], "kinetic_energy_percent": {"Cu": 54, "O": 46}}, {"branches": 1, "range_cm-1": [667, 676], "kinetic_energy_percent": {"O": 94}}], "zero_point_energy_meV_per_atom": 58.0, "vibrational_free_energy_meV_per_atom": {"50 K": 58, "100 K": 55, "200 K": 44, "298 K": 24, "600 K": -74, "1000 K": -261}, "vibrational_entropy_J_per_K_mol_atoms": {"50 K": 2.0, "100 K": 6.7, "200 K": 15.7, "298 K": 23.0, "600 K": 38.4, "1000 K": 50.7}, "isochoric_heat_capacity_J_per_K_mol_atoms": {"50 K": 4.2, "100 K": 9.5, "200 K": 16.5, "298 K": 20.1, "600 K": 23.5, "1000 K": 24.4}, "isochoric_specific_heat_at_298_K_J_per_g_K": 0.485, "mean_on_site_force_constant_N_per_m": {"Cu": 200, "O": 206}, "rms_displacement_along_one_axis_at_298_K_Å": {"Cu": 0.099, "O": 0.102}, "rms_displacement_along_one_axis_at_0_K_Å": {"Cu": 0.044, "O": 0.056}, "rms_displacement_by_axis_at_298_K_Å": {"Cu": {"c": 0.089, "perpendicular to c": 0.103}, "O": {"c": 0.086, "perpendicular to c": 0.109}}}, "ground_state": {"method": "r²SCAN", "program": "dft", "energy_above_hull_meV_per_atom": 86, "magnetic_order": "ferrimagnetic", "kind_of_order_is_decided_in_this_method": false}, "notes_on_the_results": {"notes": ["For the interpolation, each force constant is shared among its pair's periodic images, with weights that fall as the seventh power of their distance, and the shares are then adjusted to meet Born and Huang's conditions of rotational invariance and zero stress. That leaves the modes at the superlattice's own wavevectors as they were calculated.", "The zone's boundary is listed only where a wave doubles the cell. The softest mode there has 73% of its kinetic energy on Cu and 27% on O, and moves the atoms mostly perpendicular to c.", "It's calculated as a metal, without LO–TO splitting, so if the real crystal has a gap, the top of each band of modes may be too low.", "The dispersion's lines are in the reciprocal axes of the conventional cell, and run from Γ up to the wave that doubles the primitive cell. A point with * is interpolated, which is least sure for the lowest branches, and can make a real mode imaginary, or an imaginary one real. The moments make some equivalent directions unlike. Each line is only one of those, and its indices don't say which.", "The remaining notes are on the crystal's structure and ground state.", "Another structure of this formula, one from the Materials Project in space group Cm, lies 10 meV per atom below the crystal.", "The magnetic order is undecided, since the lowest states are too close to rank with confidence.", "In its magnetic order, a distortion strains the crystal by up to 2.1% and shifts atoms by up to 0.06 Å, which is averaged out in the structure that is given."]}, "run_times": {"this_property": ["r²SCAN single point, 367 runs (spin-polarised): from 23 s (15 atoms, 256 k-points) to 10 min (30 atoms, 300 k-points) on 16 vCPUs, summing to 19 h.", "phonopy, phonon spectrum and thermal properties from given force constants (15 atoms): 3 s on 4 vCPUs (Intel Xeon).", "phonopy, phonon spectrum and thermal properties from given force constants (15 atoms): 8 s on 1 vCPU (Intel Xeon).", "phonopy, phonon density of states from given force constants (15 atoms): 3 s on 1 vCPU (Intel Xeon).", "phonopy, phonon dispersion from given force constants (15 atoms): 1 s on 1 vCPU (Intel Xeon).", "Together these used 297 vCPU-hours."]}}